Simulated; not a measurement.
{"formula": "Pb5Zr2Ti3O15", "space_group": "Pmm2", "property": "point defect", "of": {"defect": "O vacancy", "site": ["O", "2h", 0.5, 0.1039, 0.89]}, "method": {"name": "DD-RSH-CAM supercell at one k-point, with the atoms held where r²SCAN left them after a search in PBEsol, and corrected for its size", "program": "VASP 6.6.1, with our DFT code for the band gap and the permittivities, and pydefect 0.10.1 for the correction", "known_error": "Seven anion vacancies' levels were 0.2 eV from measured ones on average."}, "notes": ["The exact exchange is cut off at 7.4 Å, the radius of a sphere of the supercell's volume, but the nearest images lie only 9.1 Å apart. A bond's or an ion's electrons spread over an Å or two, so they partly exchange with their own copies, which lowers the valence band, and can put a level in DD-RSH-CAM too high in the gap by perhaps 0.2 eV.", "The remaining notes are on the crystal's structure and ground state.", "The gap in r²SCAN is typically 20 to 30% too narrow, by our tests."], "caution": "Some of these results are doubtful; see the notes after them.", "structure": {"cell": {"a": 3.986, "b": 19.749, "c": 4.356}, "sites": [["Pb", "1a", 0, 0, 0], ["Pb", "2g", 0, 0.2096, -0.0001], ["Pb", "2g", 0, 0.4034, -0.0016], ["Zr", "2h", 0.5, 0.1049, 0.4406], ["Ti", "1d", 0.5, 0.5, 0.447], ["Ti", "2h", 0.5, 0.3066, 0.4475], ["O", "1b", 0, 0.5, 0.3573], ["O", "1c", 0.5, 0, 0.3588], ["O", "1d", 0.5, 0.5, 0.8467], ["O", "2g", 0, 0.1051, 0.3404], ["O", "2g", 0, 0.3064, 0.3561], ["O", "2h", 0.5, 0.1039, 0.89], ["O", "2h", 0.5, 0.2108, 0.3495], ["O", "2h", 0.5, 0.3062, 0.8479], ["O", "2h", 0.5, 0.4034, 0.3455]], "relaxed_in": "r²SCAN", "starting_structure": "a calculated one from the Materials Project"}, "values": {"stable_charges": null, "transition_levels": null}, "ground_state": {"method": "r²SCAN", "program": "our DFT code", "energy_above_hull_meV_per_atom": 27, "magnetic_order": "none"}, "notes_on_the_results": {"notes": ["Charges from +2 to 0 were calculated, in a supercell of 125 atoms whose images lie 9.1 Å apart. There, at one mean-value k-point, away from Γ, VASP relaxed nine defect structures with PBEsol, and then, with r²SCAN, the best at each charge that the defect held. A relaxation stops, often at its first step in the second functional, once it is predicted to gain under 4 meV more in the first or 8 meV in the second, and that gain is counted. One that runs out of steps may have up to 50 meV left. The size correction (after Kumagai and Oba) uses a static permittivity taken as 19 to over 200 by axis. In our DFT code's perturbation theory with r²SCAN a polar vibration is too near zero in frequency to fix the permittivity, and that vibration is taken as real and very soft. Of three sites it is on the one that is lowest at a charge of +2, by 0.55 and 0.96 eV in PBEsol. Its other charges were started only there, and on another site its levels may differ. Of the nine sites that O has, only three were calculated.", "VASP then ran DD-RSH-CAM on four of the defect's structures and on the perfect cell, with the atoms held. Those are the states that were stable in r²SCAN or might become so, and the hybrid hasn't tested any other charge. The valence-band top is the perfect cell's highest level, moved by r²SCAN's step from its k-point to the true top, and the gap of 3.8 eV is DD-RSH-CAM's by our DFT code. These values leave out spin–orbit coupling, which narrows the ground state's gap by 0.02 eV. DD-RSH-CAM's share of exact exchange falls from 100% at short range to 17% at long range, which is the inverse of the crystal's electronic permittivity, and is half way between at 0.3 Å. Where a band edge is made of d levels whose shell isn't full, DD-RSH-CAM's gap can be far too wide: by 1 to 3 eV in the monoxides from MnO to NiO (Liu et al., 2020, J. Phys.: Condens. Matter 32, 015502). In our tests it is 0.7 eV too wide in TiO₂, whose shell is empty, and in LiCoO₂, whose cobalt has no moment, it is 6.5 eV where HSE06 gives 4.2.", "Its levels in DD-RSH-CAM aren't settled, since the exact exchange reaches too far for a supercell of this shape.", "Counting from the valence-band top, the study from r²SCAN's energies, in HSE06's gap of 3.4 eV, has (+2/0) at 2.76 eV. That puts (+2/0) 0.60 eV below HSE06's conduction-band bottom.", "These further numbers aren't settled. By DD-RSH-CAM's own states, at +2, +1 and 0, (+2/0) lies 0.72 eV below the conduction-band bottom, and the metastable (+2/+1) lies 0.42 eV below the conduction-band bottom."]}, "run_times": {"this_property": ["Our DFT code, r²SCAN DFPT permittivity and Born charges with their ground state (25 atoms, 40 k-points, further k-points of its own for the field's response): 25 s on 16 vCPUs (AMD EPYC).", "Our DFT code, RPA@r²SCAN dielectric matrix at one q-point with its ground state (25 atoms, 4 k-points, 1,430 empty bands, 150 eV screening cutoff): 2.7 min on 16 vCPUs (Intel Xeon).", "Our DFT code, DD-RSH-CAM single point (25 atoms, 30 k-points): 2.8 min on 16 vCPUs (AMD EPYC).", "Our DFT code, DD-RSH-CAM's screened stand-in single point with band energies (25 atoms, 30 k-points, bands at 5 k-points): 4.8 min on 16 vCPUs (AMD EPYC).", "Our DFT code, r²SCAN single point (25 atoms, 30 k-points): 12 s on 4 vCPUs (Intel Xeon 6975P-C).", "Our DFT code, HSE06 single point with band energies (25 atoms, 30 k-points, bands at 5 k-points): 3.8 min on 16 vCPUs (AMD EPYC).", "Our DFT code, r²SCAN single point with band energies (25 atoms, 50 k-points, bands at 4 k-points): 40 s on 4 vCPUs (Intel Xeon Platinum 8488C).", "Our DFT code, r²SCAN DFPT Γ-point phonons, permittivity and Born charges with their ground state (25 atoms, 40 k-points, further k-points of its own for the field's response): 2.0 min on 16 vCPUs (AMD EPYC).", "Our DFT code, r²SCAN DFPT Γ-point phonons with their ground state (25 atoms, 180 k-points): 5.2 min on 16 vCPUs (AMD EPYC).", "pydefect, finite-size charge corrections, 17 runs: 5 to 65 s each on 4 vCPUs (AMD EPYC), summing to 4.0 min.", "Its runs, timed or not, include those on the perfect crystal, and the semilocal search for the defect's structures."]}}